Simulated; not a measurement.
{"formula": "Ag2HgSnSe4", "space_group": "Pmn2_1", "property": "point defect", "of": {"defect": "La on Hg's site"}, "method": {"name": "r²SCAN+rVV10 supercell at one k-point, searched from several starting structures in PBEsol, corrected for its size, and set against HSE06's band edges, with the energies of the states that are stable or nearly so from a larger supercell of 96 atoms", "program": "VASP 6.6.1, with our DFT code for the band edges and the permittivity, and pydefect 0.10.1 for the correction", "known_error": "Twenty donors' levels were 0.15 eV from measured ones on average, but the seven deeper than 0.1 eV were 0.4 off and the worst 1.4; formation energies were 0.5 eV off for Schottky and Frenkel pairs, nearly all in halides, and a like calculation of neutral oxygen vacancies was 0.8 eV off; those tests had no larger supercell and no host whose gap r²SCAN closes."}, "notes": ["Charges from +1 to −1 were calculated, in a supercell of 48 atoms whose images lie 10.3 Å apart. There, at one mean-value k-point, away from Γ, VASP relaxed 13 defect structures with PBEsol, and then, with r²SCAN+rVV10, the best at each charge that the defect held. A relaxation stops, often at its first step in the second functional, once it is predicted to gain under 4 meV more in the first or 8 meV in the second, and that gain is counted. One that runs out of steps may have up to 50 meV left. The size correction (after Kumagai and Oba) uses a static permittivity taken as 12.4 to 16.6 by axis. In our DFT code's perturbation theory with r²SCAN a polar vibration is too near zero in frequency to fix the permittivity, and that vibration is taken as real and very soft. That functional gives this crystal next to no gap, so the permittivity is a rough one, from a coarse k-mesh that avoids the points of high symmetry.", "The remaining notes are on the crystal's structure and ground state.", "r²SCAN+rVV10 puts Cu's and Ag's filled d levels too high, so such a compound's gap is typically 0.6 to 1.1 eV too narrow, and can close."], "caution": "Some of these results are doubtful; see the notes after them.", "values": {"host_band_gap_eV": 0.43, "stable_charges": [1, 0], "transition_levels": [{"charges": "+1/0", "above_valence_band_eV": 0.43, "below_conduction_band_eV": 0.01, "kind": "shallow donor"}], "formation_energy_with_fermi_level_at_valence_band_top_eV": {"+1": 0.72, "0": 1.14}, "formation_energy_with_fermi_level_in_mid_gap_eV": 0.93, "growth_for_these_energies": {"favours_the_defect": "most", "chemical_potentials_from_elements_at_0_K_eV": {"La": -5.77, "Hg": -0.32}, "in_equilibrium_with": ["the phases into which the crystal would decompose, in its place", "solid HgSe from the Materials Project", "solid SnSe₂ from the Materials Project", "solid Ag₈SnSe₆ from the Materials Project", "solid AgSnSe₂ from the Materials Project", "solid La₃AgSnSe₇ from the Materials Project"]}}, "structure": {"cell": {"a": 8.386, "b": 7.45, "c": 7.073}, "sites": [["Ag", "4b", 0.2438, 0.1794, 0], ["Hg", "2a", 0, 0.3518, 0.4695], ["Sn", "2a", 0, 0.6678, 0.9791], ["Se", "2a", 0, 0.3489, 0.8529], ["Se", "2a", 0, 0.6828, 0.3408], ["Se", "4b", 0.2554, 0.1562, 0.3665]], "relaxed_in": "r²SCAN+rVV10", "starting_structure": "a measured one from the Crystallography Open Database"}, "ground_state": {"method": "r²SCAN+rVV10", "program": "our DFT code", "energy_above_hull_meV_per_atom": 14, "magnetic_order": "none"}, "notes_on_the_results": {"notes": ["Aligned by the mean electrostatic potential, HSE06's valence-band top lies 0.30 eV below r²SCAN+rVV10's, and its conduction-band bottom 0.09 eV above r²SCAN+rVV10's, whose gap is 0.04 eV with the supercell's settings. Since its bands meet or nearly do, r²SCAN+rVV10's edges needn't be the same states as HSE06's, so whatever rests on them is rough. Spin–orbit coupling is left out, and may narrow that gap by up to a few tenths of an eV. Unless it is said below, a deep level stays put while those edges move, so its depth changes by that edge's shift.", "With r²SCAN+rVV10, VASP also relaxed the states that are stable or nearly so in a larger supercell, of 96 atoms whose images lie 13.3 Å apart, and corrected them likewise. That changed their energies by +0.03 eV at +1. The results include those changes, while the structures and any other state's energy are the first cell's. Counting from the valence-band top, the first cell alone gave (+1/0) shallow, under 0.01 eV from the conduction-band bottom by a hydrogen-like model.", "The level (+1/0) is shallow: no deeper state of its electron was found by a search that began in PBEsol, and a hydrogen-like model with a calculated band mass of 0.097 free-electron masses binds it by under 0.01 eV.", "At a charge of +1, it has 5 Se at 2.89 to 3.29 Å and 1 Ag at 3.49 Å, where Hg had 4 Se at 2.63 to 2.71 Å, and lies 0.7 Å off the site.", "These energies put the crystal 14 meV per atom above its competing phases of other formulas, which is within the functional's error, so it is taken as level with them, which narrows the chemical potentials' range or fixes them.", "Where La has a partly filled d or f shell, its levels are less sure, since r²SCAN misplaces such a shell. At a charge of −1 the extra electrons spread widely from each of the search's usual starting structures that settled in PBEsol, whose conduction band lies too low. So four distorted starting structures were relaxed again at a k-point where that band lies 0.27 eV higher. The lowest structure that kept those electrons localised was relaxed in r²SCAN+rVV10 at the usual k-point, and kept them there too.", "With the Fermi level at the valence-band top, the formation energy is 2.94 eV at a charge of −1. By these runs that charge is never stable, and in a larger cell the defect may not keep it.", "With so narrow a gap in r²SCAN the bands are far from parabolic, so the band mass is rough, and so is a shallow level's depth. Only the nearest neighbours are listed, so longer bonds may be left out."]}, "run_times": {"this_property": ["Our DFT code, r²SCAN single point, 2 runs (16 atoms): 23 s (24 k-points) and 72 s (200 k-points) on 4 vCPUs (Intel Xeon).", "Our DFT code, r²SCAN single point with band energies (16 atoms, 120 k-points, bands at 127 k-points): 4 s on one H100 GPU.", "Our DFT code, r²SCAN single point with band energies, 2 runs (16 atoms, 120 k-points): 14 s (bands at 20 k-points) and 31 s (bands at 18 k-points) on 16 vCPUs.", "Our DFT code, r²SCAN single point with band energies (16 atoms, 54 k-points, bands at 4 k-points): 40 s on 4 vCPUs (Intel Xeon).", "Our DFT code, HSE06 single point with band energies, 2 runs (16 atoms, 36 k-points): 3.4 min (bands at 4 k-points) and 12 min (bands at 3 k-points) on 16 vCPUs (AMD EPYC).", "Our DFT code, HSE06 single point (16 atoms, 36 k-points): 9.7 min on 16 vCPUs (Intel Xeon).", "Our DFT code, r²SCAN DFPT permittivity and Born charges with their ground state (16 atoms, 3×3×3 k-mesh): 6.3 min on 16 vCPUs (AMD EPYC).", "Our DFT code, r²SCAN DFPT Γ-point phonons with their ground state (16 atoms, 3×3×3 k-mesh): 76 min on 16 vCPUs (AMD EPYC).", "pydefect, finite-size charge corrections, 15 runs: 2 to 3 s each on 4 vCPUs, summing to 31 s.", "Its runs, timed or not, include those on the perfect crystal, and any on an element, but not those behind its hull of competing phases."]}}